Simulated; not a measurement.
{"formula": "C10H13Cl2N3O4", "space_group": "P-1", "property": "refractive index and optical absorption", "method": {"name": "r²SCAN+rVV10 by independent particles, moved to HSE06's gap, without excitons, local fields, phonons or spin–orbit coupling", "program": "dft", "known_error": "In our tests on three crystals of molecules or rare-gas atoms the refractive index was 6 to 9% too high, partly because their relaxed cells are denser than the measured ones."}, "notes": ["Local fields, which are strong in a molecule or a molecular ion, would lower the index most along its bonds, and can halve the birefringence, though they hardly changed a carbonate's.", "The onsets rest on HSE06's gap, which is too narrow in such crystals, and leave out excitons, which lower a real edge and so take back much of that error, or reverse it. In our two tests, that gap lay 0.3 and 0.4 eV above the measured edge of absorption.", "Coordinates of k are in the reciprocal axes of the conventional cell.", "The remaining notes are on the crystal's structure and ground state.", "In a crystal of molecules, the gap in r²SCAN+rVV10 was typically 35 to 45% narrower than by G₀W₀ in our tests."], "structure": {"cell": {"a": 8.028, "b": 8.365, "c": 9.868, "alpha": 85.34, "beta": 74.97, "gamma": 74.5}, "sites": [["C", "2i", 0.0017, 0.2412, 0.4887], ["C", "2i", 0.0501, 0.8339, 0.6085], ["C", "2i", 0.091, 0.0687, 0.2742], ["C", "2i", 0.1246, 0.676, 0.3988], ["C", "2i", 0.1915, 0.3312, 0.9869], ["C", "2i", 0.2301, 0.8231, 0.5925], ["C", "2i", 0.3069, 0.6639, 0.3784], ["C", "2i", 0.2963, 0.1606, 0.9233], ["C", "2i", 0.3556, 0.7378, 0.4802], ["C", "2i", 0.4442, 0.3554, 0.8218], ["H", "2i", 0.0542, 0.3611, 0.9783], ["H", "2i", 0.1419, 0.2303, 0.4764], ["H", "2i", 0.1095, 0.8696, 0.9], ["H", "2i", 0.1502, 0.8583, 0.0466], ["H", "2i", 0.1944, 0.3372, 0.096], ["H", "2i", 0.2261, 0.1189, 0.8569], ["H", "2i", 0.2729, 0.8818, 0.6665], ["H", "2i", 0.259, 0.5676, 0.9159], ["H", "2i", 0.3214, 0.0667, 1.0037], ["H", "2i", 0.4, 0.1911, 0.2177], ["H", "2i", 0.4252, 0.8958, 0.2071], ["H", "2i", 0.4332, 0.4572, 0.2433], ["H", "2i", 0.4124, 0.7805, 0.8726], ["O", "2i", 0.0406, 0.0053, 0.1852], ["O", "2i", 0.1874, 0.8006, 0.9566], ["O", "2i", 0.2511, 0.0558, 0.2742], ["O", "2i", 0.463, 0.2735, 0.1725], ["N", "2i", 0.2888, 0.4433, 0.8989], ["N", "2i", 0.4331, 0.5772, 0.2649], ["N", "2i", 0.4617, 0.1939, 0.8388], ["Cl", "2i", 0.0551, 0.5875, 0.278], ["Cl", "2i", 0.4212, 0.2783, 0.5338]], "relaxed_in": "r²SCAN+rVV10", "starting_structure": "a measured one from the Crystallography Open Database"}, "values": {"refractive_index_at_long_wavelengths": 1.74, "electronic_permittivity": 3.04, "refractive_index_at_589_nm": 1.79, "refractive_index_at_589_nm_by_polarisation": {"at 41° from b": 1.57, "at 45° from a": 1.85, "at 46° from a": 1.92}, "birefringence_at_long_wavelengths": 0.3, "birefringence_at_589_nm": 0.345, "abbe_number": 24, "onset_of_direct_absorption_at_1_per_μm_eV": 4.38, "onset_above_band_gap_eV": 0.08, "onset_of_direct_absorption_at_10_per_μm_eV": 4.51, "direct_absorption_at_589_nm_per_μm": 0, "efficiency_of_an_ideal_solar_cell_0.5_μm_thick_by_direct_absorption_percent": 0.0}, "ground_state": {"method": "r²SCAN+rVV10", "program": "dft", "energy_above_hull_meV_per_atom": 228, "magnetic_order": "none"}, "notes_on_the_results": {"notes": ["Every transition is moved up by 0.85 eV, which makes the least direct gap 4.37 eV, as in HSE06. The band gap in HSE06 is 4.30 eV, and without phonons nothing is absorbed between the two.", "The transition across r²SCAN+rVV10's least direct gap, at a point near k = (0, 0.44, −0.09), is weak: its Kane energy 2|p|²/m is 0.07 eV, as a mean over polarisations. The first transition at that point whose mean Kane energy is 1 eV or more lies 0.31 eV higher.", "Some polarisation reaches 1 per μm at 4.37 eV, and at 4.51 eV all of them do, a spread of 0.14 eV. The first polarisation lies at 23° from a and the last at 37° from c, 82° apart.", "Up to 11 eV, the mean ε₂, smoothed by 0.1 eV, has 5 peaks, of which the lowest in energy and the most prominent are 3.4 at 4.7 eV, 2.5 at 5.4 eV, 2.0 at 6.7 eV and 1.5 at 7.8 eV.", "The remaining notes are on the crystal's structure and ground state.", "Its volume ends 8% smaller than in the measured structure from which it began. The calculation leaves out thermal and zero-point expansion."]}, "run_times": {"this_property": ["HSE06 single point with band energies (64 atoms, 12 k-points, bands at 8 k-points): 53 s on 32 vCPUs (Intel Xeon).", "r²SCAN+rVV10 single point with independent-particle optics (64 atoms, 36 k-points, 258 bands, k·p interpolation between the k-points): 99 s on 16 vCPUs (Intel Xeon).", "r²SCAN+rVV10 single point with independent-particle optics (64 atoms, 36 k-points, 1 k-point for the optics, 96 empty bands): 84 s on 16 vCPUs (Intel Xeon).", "Together these used 77 vCPU-minutes."]}}